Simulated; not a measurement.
{"formula": "AsTeSe4", "space_group": "C2/m", "property": "relaxed structure and formation energy", "method": {"name": "r²SCAN+rVV10", "program": "dft", "known_error": "On layered crystals in our tests, it missed measured formation enthalpies by 0.08 eV per atom and volumes by 1.9% on average. Its competing phases and elements may have used any of our builds. Put on one zero, their energies agreed within 0.13 meV per atom in nine of ten, but about one magnetic run in fifty ended in another state."}, "notes": ["A learned potential took the relaxation's first steps, and DFT finished it. No distortion of lower symmetry was looked for, except any that an order of spins or orbitals brings, so the crystal may be unstable against one.", "The values with spin–orbit coupling rest on a further run, with no atom moved. All the others leave it out.", "The hull is built from a list of measured and predicted phases of these elements, in the same method. Most of those were relaxed by a learned potential and then loosely by DFT, which in a few left the potential's cell as it was.", "The states at the Fermi level are averaged over about 0.1 eV.", "A label such as Se1 counts that element's sites, in the structure's order.", "The formation energy is relative to grey As, trigonal Te and trigonal Se.", "Our list of phases has no other structure of this formula, so none was compared."], "values": {"formation_energy_eV_per_atom": 0.006, "energy_above_hull_meV_per_atom": 70, "cohesive_energy_eV_per_atom": 2.72, "band_gap_eV": 0.0, "states_at_fermi_level_per_eV_per_atom": 0.45, "unenhanced_sommerfeld_coefficient_mJ_per_K2_per_mol_of_atoms": 1.06, "density_g_per_cm3": 5.73, "volume_Å3_per_atom": 25.06, "magnetic_order": "none", "formation_energy_with_spin_orbit_eV_per_atom": 0.011, "band_gap_with_spin_orbit_eV": 0.0, "states_at_fermi_level_with_spin_orbit_per_eV_per_atom": 0.45, "dimensions_of_bonding": 2, "is_polar": false, "nearest_neighbours_Å": {"As–Se": 2.66, "Te–Se": 2.77}, "neighbours": {"As": "6 Se (2 at 2.66 and 4 at 2.67 Å) [AsSe₆ octahedron, angles 85 to 95°]", "Te": "6 Se at 2.77 Å [TeSe₆ octahedron, angles 85 to 95°]", "Se1": "1 As at 2.66 Å and 2 Te at 2.77 Å", "Se2": "2 As at 2.67 Å and 1 Te at 2.77 Å"}, "lowest_mixture_of_other_formulas": [{"formula": "TeSe2", "space_group": "C2", "share_of_atoms": 0.5, "formation_energy_eV_per_atom": -0.014, "structure_is_from": "the Materials Project"}, {"formula": "As2Se3", "space_group": "P2_1/c", "share_of_atoms": 0.417, "formation_energy_eV_per_atom": -0.137, "structure_is_from": "the Materials Project"}, {"formula": "Se", "share_of_atoms": 0.083}], "energy_above_that_mixture_meV_per_atom": 70}, "structure": {"cell": {"a": 12.502, "b": 3.756, "c": 6.497, "beta": 99.77}, "sites": [["As", "2a", 0, 0, 0], ["Te", "2d", 0, 0.5, 0.5], ["Se", "4i", 0.1355, 0, 0.3635], ["Se", "4i", 0.369, 0, 0.1107]], "relaxed_in": "r²SCAN+rVV10", "before_relaxation": {"source": "a calculated one from the Alexandria database", "space_group": "C2/m", "cell": {"a": 13.299, "b": 3.774, "c": 6.575, "beta": 98.29}, "sites": [["As", "2a", 0, 0, 0], ["Te", "2d", 0, 0.5, 0.5], ["Se", "4i", 0.1275, 0, 0.3558], ["Se", "4i", 0.3763, 0, 0.1175]]}}, "notes_on_the_results": {"notes": ["Through its 6 Se, As shares edges with 2 As and 4 Te. Through its 6 Se, Te shares edges with 4 As and 2 Te.", "The strongest bonds, judged by their lengths, form layers, and the shortest contact between those is Se–Se at 3.58 Å.", "No moments survive from a start with parallel spins."]}, "run_times": {"relaxation_and_ground_state": ["The learned potential PET-MAD, first guess at the structure, which DFT may not use (6 atoms): 11 s on 4 vCPUs (Intel Xeon).", "r²SCAN+rVV10 single point, 2 runs (6 atoms): 10 s (225 k-points, light settings) and 11 s (72 k-points, spin-polarised) on 4 vCPUs (AMD EPYC).", "r²SCAN+rVV10 single point (6 atoms, 225 k-points, spin-polarised, light settings): 7 s on 16 vCPUs (AMD EPYC).", "r²SCAN+rVV10 relaxation, 2 runs (6 atoms): 18 s (270 k-points, 9 steps) and 24 s (640 k-points, 8 steps) on 16 vCPUs (AMD EPYC).", "r²SCAN+rVV10 single point with band energies (6 atoms, 324 k-points, bands at 417 k-points): 12 s on 16 vCPUs (AMD EPYC).", "r²SCAN+rVV10 single point with density of states (6 atoms, 128 k-points, 1,024-point k-mesh for the density of states): 10 s on 16 vCPUs (AMD EPYC).", "r²SCAN+rVV10+SOC single point with density of states (6 atoms, 128 k-points, 1,024-point k-mesh for the density of states): 26 s on 16 vCPUs (AMD EPYC).", "Together these used 28 vCPU-minutes."]}}